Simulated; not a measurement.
{"formula": "Cu0.65Ag0.35InTe2", "space_group": "I-42d", "property": "random alloy", "of": {"alloy": "Cu1-xAgxInTe2", "x": 0.35}, "method": {"name": "r²SCAN+rVV10 on a special quasirandom cell of 80 atoms, at 0 K and without the entropy of mixing; the gap is HSE06's without spin–orbit coupling, self-consistent on one k-point, plus what a dense mesh adds in the end members, and with degenerate band edges averaged", "program": "The DFT code, and icet 4.0 for the arrangement", "known_error": "In our tests on 14 alloys of tetrahedral semiconductors, the gap (with spin–orbit coupling, where that was calculated) was on average 0.2 eV narrower than the measured one (mostly at low temperature); outside the nitrides the bowing was on average 0.1 eV off, and usually too small; and six alloys' interaction parameters lay on average 0.03 eV from those fitted to phase diagrams, usually above."}, "notes": ["The gap with spin–orbit coupling is HSE06's, less the 0.18 eV that the coupling takes from the end members' gaps in r²SCAN+rVV10, in proportion.", "The distances are means over each shared site's 4 nearest atoms.", "The formation energy is relative to fcc Cu, fcc Ag, fcc In and trigonal Te."], "structure": {"cell": {"a": 6.283, "c": 12.578}, "sites": [[{"Cu": 0.65, "Ag": 0.35}, "4a", 0, 0, 0], ["In", "4b", 0, 0, 0.5], ["Te", "8d", 0.2261, 0.25, 0.125]], "relaxed_in": "r²SCAN+rVV10", "starting_structure": "one between the relaxed CuInTe2 and AgInTe2, both begun in the structure of CuInTe2, which is a measured one from the Crystallography Open Database"}, "values": {"band_gap_eV": 1.0, "band_gap_with_spin_orbit_eV": 0.82, "gap_type": "direct", "valence_top_at": "Γ", "conduction_bottom_at": "Γ", "bowing_at_this_x_eV": 0.06, "end_members_gaps_in_this_structure_eV": {"CuInTe2": 1.02, "AgInTe2": 0.99}, "mixing_energy_meV_per_atom": 3.9, "interaction_parameter_eV_per_shared_site": 0.069, "formation_energy_eV_per_atom": -0.326, "density_g_per_cm3": 6.01, "volume_Å3_per_atom": 31.03, "volume_above_vegards_law_percent": 0.0, "mean_nearest_neighbour_distances_Å": {"Cu–Te": 2.58, "Ag–Te": 2.75}}, "ground_state": {"method": "r²SCAN+rVV10", "program": "dft", "energy_above_hull_meV_per_atom": 4}, "notes_on_the_results": {"notes": ["The structure is the supercell's average, in CuInTe2's symmetry, and the atoms lie up to 0.21 Å from its sites. A learned potential took the relaxation's first steps, and DFT finished it."]}, "run_times": {"this_property": ["r²SCAN+rVV10 single point, 4 runs (8 atoms): from 10 s (75 k-points) to 15 s (6×6×6 k-mesh) on 4 vCPUs (AMD EPYC), summing to 52 s.", "r²SCAN+rVV10 relaxation (8 atoms, 75 k-points, 5 steps): 15 s on 4 vCPUs (AMD EPYC).", "r²SCAN+rVV10 single point with band energies, 2 runs (8 atoms, 5×5×5 k-mesh): 13 s (bands at 3 k-points) and 25 s (bands at 61 k-points) on 4 vCPUs (AMD EPYC).", "r²SCAN+rVV10+SOC single point with band energies, 2 runs (8 atoms, 75 k-points): 14 s (bands at 9 k-points) and 21 s (with a search for the band edges over many further k-points) on 16 vCPUs.", "The learned potential PET-MAD, first guess at the structure, which DFT may not use (8 atoms): 9 s on 4 vCPUs (AMD EPYC).", "r²SCAN+rVV10 single point, 7 runs (8 atoms): from 13 s (147 k-points) to 21 s (80 k-points) on 4 vCPUs (Intel Xeon), summing to 1.9 min.", "r²SCAN+rVV10 relaxation, 2 runs (8 atoms): 12 s (36 k-points, 4 steps) and 17 s (75 k-points, 6 steps) on 4 vCPUs (Intel Xeon).", "r²SCAN+rVV10 relaxation (80 atoms, 2×2×2 k-mesh, 5 steps): 2.1 min on 16 vCPUs (Intel Xeon).", "r²SCAN+rVV10 single point with band energies, 2 runs: 5 s (8 atoms, 5×5×5 k-mesh, bands at 61 k-points) and 28 s (80 atoms, 1 k-point, bands at 1 k-point) on 16 vCPUs.", "r²SCAN+rVV10 single point with band energies, 3 runs (8 atoms): from 8 s (10 k-points, bands at 2 k-points) to 11 s (5×5×5 k-mesh, bands at 3 k-points) on 4 vCPUs (Intel Xeon), summing to 28 s.", "The learned potential PET-MAD, relaxations of the shaken end members, with the choice of their supercell (80 atoms): 46 s on 4 vCPUs (AMD EPYC).", "HSE06 single point with band energies, 4 runs (8 atoms, bands at 2 k-points): from 11 s (10 k-points) to 38 s (75 k-points) on 16 vCPUs, summing to 79 s.", "icet and the learned potential PET-MAD, search for a special quasirandom structure, and its relaxation to start DFT from (80 atoms): 59 s on 4 vCPUs (AMD EPYC).", "r²SCAN+rVV10+SOC single point with band energies, 2 runs (8 atoms, 10 k-points, bands at 2 k-points): 23 to 25 s each on 4 vCPUs (Intel Xeon).", "HSE06 single point with unfolded bands (80 atoms, 1 k-point, bands at 1 k-point): 33 min on 32 vCPUs (Intel Xeon).", "Together these used 19 vCPU-hours.", "Of these, the runs added for a random alloy's supercell (methods run: r²SCAN+rVV10, a learned potential, HSE06, r²SCAN+rVV10+SOC) used 19 vCPU-hours.", "A calculation may also rest on runs that weren't added for it.", "Its runs, timed or not, include those on its pure end members."]}}